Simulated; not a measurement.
{"formula": "Al5O8", "space_group": "P6_3mc", "property": "magnetic moments under pressure", "method": {"name": "r²SCAN, from cells of slightly less and more volume with the shape and atoms relaxed, at 0 K", "program": "dft", "known_error": "In our tests of r²SCAN on three strongly magnetic metals, the net moment's fall with pressure was within 12% of the measured one in two of them, but three times too small in YFe₂, and in 29 crystals whose d ln m/d ln V was 1 or more, another meta-GGA found no magnetic order in half, and typically differed by a factor of two in the rest."}, "notes": ["The remaining notes are on the crystal's structure and ground state.", "Without a U, r²SCAN can turn an insulating oxide or halide with moments into a metal.", "r²SCAN can give a metal moments that are too large, or that the real one lacks, and can choose the wrong order."], "caution": "The crystal's structure or ground state is in some doubt; see the notes after the results.", "values": {"log_moment_slope_with_log_volume": 0.2, "hydrostatic_bulk_modulus_GPa": 201}, "structure": {"cell": {"a": 5.541, "c": 8.939}, "sites": [["Al", "2b", "1/3", "2/3", 0], ["Al", "2b", "1/3", "2/3", 0.4127], ["Al", "6c", 0.1617, 0.8383, 0.688], ["O", "2a", 0, 0, 0.087], ["O", "2b", "1/3", "2/3", 0.7978], ["O", "6c", 0.1714, 0.8286, 0.2995], ["O", "6c", 0.4876, 0.5124, 0.5585]], "relaxed_in": "r²SCAN", "starting_structure": "a calculated one from the Alexandria database"}, "ground_state": {"method": "r²SCAN", "program": "dft", "energy_above_hull_meV_per_atom": 111, "magnetic_order": "ferromagnetic", "kind_of_order_is_decided_in_this_method": false}, "notes_on_the_results": {"notes": ["With 2% less and more volume (steps of 0.02 in ln V), and the shape and atoms relaxed, in the same magnetic order, the pressure changes by +4.14 and −3.88 GPa, which is a bulk modulus of 201 GPa. Each 1% of volume changes a by 0.28% and c by 0.44%.", "The integral of the spin density's size, which is 0.08 μB per atom, changes by −0.46% when squeezed and by +0.35% when stretched, so d ln m/d ln V is 0.20. The net moment doesn't change.", "The remaining notes are on the crystal's structure and ground state.", "The magnetic order is undecided, since the lowest states are too close to rank with confidence.", "The ground state's Fermi level lies about 0.3 eV below a gap of about 5.9 eV, with 2 holes between them for every 26 atoms."]}, "run_times": {"this_property": ["r²SCAN relaxation in a fixed cell, 7 runs (26 atoms, 486 k-points, spin-polarised): from 30 s (2 steps) to 3.1 min (4 steps) on 16 vCPUs, summing to 7.8 min."]}}